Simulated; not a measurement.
{"formula": "K2NaInF6", "space_group": "Fm-3m", "property": "large polarons", "method": {"name": "r²SCAN, by Fröhlich's model and Feynman's solution of it, from the band masses, the Born charges and the vibrations at Γ", "program": "dft", "known_error": "In our tests on six simple semiconductors and halides, the electrons' coupling lay within 20% of the value that follows from measurements in five (listed by Devreese, arXiv:cond-mat/0004497) and was half of it in CuCl (whose measured phonon we took from memory), and holes, edges of d or f bands and compounds of Pb, Bi or Po weren't tested."}, "notes": ["Spin–orbit coupling is left out. Where an edge is made of the levels of In, other than s levels, it can change that carrier's mass severalfold, and the other values change with the mass.", "Masses are in electron masses, at the polar phonons' energy from each band edge, and α is the Fröhlich coupling. The model leaves out short-range forces, which can trap a carrier whatever its α.", "The remaining notes are on the crystal's structure and ground state.", "A real form can lie above another if it is made at high pressure or temperature. DFT can also misrank two forms, as r²SCAN puts rutile above anatase, and hcp Co above bcc.", "The gap of a halide in r²SCAN is typically 25 to 35% too narrow, by our tests."], "caution": "Some of these results are doubtful; see the notes after them.", "structure": {"cell": {"a": 8.539}, "sites": [["K", "8c", 0.25, 0.25, 0.25], ["Na", "4a", 0, 0, 0], ["In", "4b", 0.5, 0.5, 0.5], ["F", "24e", 0.258, 0, 0]], "relaxed_in": "r²SCAN", "starting_structure": "a calculated one from the Materials Project"}, "values": {"electron_frohlich_coupling": null, "electron_polaron_binding_meV": null, "electron_polaron_mass_m_e": null, "hole_frohlich_coupling": null, "hole_polaron_binding_meV": null, "hole_polaron_mass_m_e": null, "mean_longitudinal_polar_phonon_meV": null}, "ground_state": {"method": "r²SCAN", "program": "dft", "energy_above_hull_meV_per_atom": 10, "magnetic_order": "none"}, "notes_on_the_results": {"notes": ["A vibration at Γ is imaginary, at 78i cm⁻¹, so the crystal would distort. That vibration's kinetic energy is 100% F.", "ε∞ is 2.00. What follows is for the undistorted crystal, and leaves out any vibration that stays imaginary with the long wave's own field. By the others, 1/ε∞ − 1/ε₀, as a mean over directions, is 0.430. The longitudinal polar modes that screen most lie between 16 and 67 meV. One mean stands for them only roughly. Of all this, only ε∞ counts as a value.", "Electrons, at Γ: the conductivity mass is 0.60, and α uses ⟨√m⟩² = 0.60. Summed over the polar modes, α is 7.19, and with a mean phonon of 31 meV the length √(ħ/2mω) is 14.4 Å. The polaron is bound by 259 meV, and its mass is 10. The polaron's binding and mass are unsure, since so strongly coupled a carrier may well trap itself and hop, which a large polaron's model doesn't describe. None of these numbers for the electrons counts as a value, since the crystal would distort.", "Holes, at L: the conductivity mass is 8.0, and α uses ⟨√m⟩² = 7.5, over 2 bands. Summed over the polar modes, α is 25.44, and with a mean phonon of 31 meV the length √(ħ/2mω) is 4.1 Å. The polaron is bound by 2200 meV, and its mass is 90000. The bands' mixing, which is left out, would make the polaron heavier. By direction and band, the masses run from about 1.3 to 36 or more, so one mass stands for them only roughly. The polaron's binding and mass are unsure, since so strongly coupled a carrier may well trap itself and hop, which a large polaron's model doesn't describe. None of these numbers for the holes counts as a value, since the crystal would distort, and since in r²SCAN another valley at Γ, or a flat stretch of the band, lies within 0.05 eV of their edge, and the model leaves that out.", "The remaining notes are on the crystal's structure and ground state.", "The crystal lies 10 meV per atom above another structure of this formula, one from OQMD in space group P2_1/c."]}, "run_times": {"this_property": ["r²SCAN DFPT Γ-point phonons, permittivity and Born charges with their ground state (10 atoms, 4×4×4 k-mesh, further k-points of its own for the field's response): 36 s on 4 vCPUs (Intel Xeon 6975P-C).", "r²SCAN single point with band energies, 4 runs (10 atoms, 4×4×4 k-mesh): from 4 s (bands at 2 k-points) to 8 s (bands at 49 k-points) on 4 vCPUs (AMD EPYC), summing to 25 s.", "Together these used 4.1 vCPU-minutes."]}}